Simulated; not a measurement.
{"material": "amorphous SiO₂/largely crystalline HfO₂ with an oxide layer of 75% Mo and 25% Tc", "family": "dipole layers between amorphous silica and largely crystalline hafnia", "design": {"dopant": "Tc", "codopant": "Mo", "share": 75}, "added_cations_1e14_per_cm2": {"Mo": 5.44, "Tc": 1.81}, "method": "Learned potentials made this structure. NEP89 quenched the two films, and PET-MAD relaxed them, and then, with every mass set to 25 u, melted the middle of the stack at 5000 K, held it at 3200 K for 4.5 ps, cooled it to 1400 K in 9 ps and then to 100 K, and relaxed it. r²SCAN at 500 eV (PAW, Γ point, dipole correction) then relaxed it for up to 12 steps, towards 0.12 eV/Å. Atoms tagged 0 stayed where the potentials put them, and those tagged 2 moved as one body. The undoped stacks' and crystalline oxides' values were calculated beforehand in the DFT code, with the same PAW files. A threshold shift is the vacuum step of a blank, which is the same stack with a layer of HfO₂, less this stack's. In trials with Tc alone, no chain of bonds joined the silica to the hafnia in 8 of 11 cells. The shift of such a cell is that of two separate faces with the oxide between them, and not of a bonded gate stack.", "check_against_measurements": "This method missed its check: for six elements, differences between mean shifts were 0.32 V off, where 0.25 was allowed and predicting no change gives 0.44. That supports a large change's direction, and not its size. The other quantities are unchecked. No measured shift was compared for Mo. No measured shift was compared for Tc.", "limits": "There is no silicon channel, gate metal or fixed charge, and the layer was put at the interface by hand. The potentials have no explicit long-range electrostatics. PET-MAD's energies favour large dipoles more than r²SCAN's do, so it probably exaggerates differences between layers. The slab's free faces can set its gap. The melt's height is fixed by an assumed volume for each oxide, which the added thickness mostly repeats.", "note": "This is one small glass. Its step scatters from glass to glass by 0.6 to 1.2 V, depending on the layer, so only the mean of many is a prediction. A state's shares are as the DFT code divides it among the atoms, and another division would give other shares.", "zero_of_the_shifts": "The blank only adds HfO₂ to HfO₂, which should shift nothing, yet its vacuum step lies 0.26 ± 0.05 V from that of the stack with no layer, for an unknown cause. So the zero of these shifts is unsure by about that much, and those from the blank were mostly more negative than the measured ones.", "r2SCAN": {"vacuum_step_hafnia_less_silica_eV": 0.062, "slab_gap_eV": 0.826, "highest_filled_state_shares": {"O": 0.93, "Si": 0.0, "Hf": 0.05, "Tc": 0.0, "Mo": 0.01}, "lowest_empty_state_shares": {"O": 0.4, "Si": 0.02, "Hf": 0.0, "Tc": 0.07, "Mo": 0.52}, "threshold_shift_V": -0.81, "largest_force_left_eV_per_angstrom": 0.098, "dopants": {"Mo": {"effective_coordination_number": 3.96, "oxygen_bond_angstrom": 1.789, "share_of_its_oxygens_on_Si": 0.24, "share_of_its_oxygens_on_Hf": 0.32}, "Tc": {"effective_coordination_number": 3.92, "oxygen_bond_angstrom": 1.711, "share_of_its_oxygens_on_Si": 0.0, "share_of_its_oxygens_on_Hf": 0.5}}, "Si_O_Si_bridges": 45, "oxygens_on_one_Si": 6, "O_O_bonds": 0}, "structure_from_the_learned_potentials": {"cell_angstrom": [10.5, 10.5, 31.0], "elements": "O Si Si O Si Si O O O O O O O O Si Si O Si O O Si O Si O O O O O O O O O Si Si Si Si O Si O O O O O O O O O Si Si Si O O Si O Si Si Si O O Si O Si O O O O O O O O Si O O O O Hf O Hf Hf O O Hf O O Hf O O O O O O O O O Hf O O O O Hf Hf O Hf Hf Hf O O Hf O Hf O O Hf Hf Hf O Hf O Hf Hf O Hf O O O O O O O O O O O O Hf O O Hf O O Hf Hf O O O O Tc O Mo O O O O O O O O O Mo O Mo O O Mo O O O O Mo O O O O Tc O Mo O", "tags": "001111010100100111101010100001111000001110011111100001000101111000001001212112212111211222221112121212211222212222211212111111122121111222211212111111111111111111111111111111111", "positions_angstrom": [[3.792, 8.636, 7.6], [7.759, 6.128, 5.867], [9.913, 1.0, 9.325], [5.545, 9.314, 12.21], [0.205, 8.611, 8.912], [3.031, 8.937, 10.282], [2.529, 9.743, 5.671], [4.047, 5.251, 9.825], [0.84, 8.974, 7.474], [9.762, 7.29, 9.019], [9.82, 1.981, 8.002], [0.315, 0.647, 5.982], [1.56, 8.431, 9.805], [5.934, 2.507, 5.577], [5.158, 8.145, 8.341], [5.955, 0.336, 11.868], [8.117, 3.7, 11.702], [3.171, 1.214, 8.99], [4.845, 1.454, 12.284], [5.305, 6.587, 7.959], [1.546, 2.296, 10.919], [7.894, 6.068, 7.478], [4.865, 5.416, 11.236], [7.062, 10.428, 5.531], [6.48, 3.062, 9.648], [6.581, 5.103, 5.419], [7.075, 1.338, 7.729], [5.059, 8.904, 5.294], [7.426, 7.683, 5.458], [4.522, 8.286, 9.838], [2.999, 8.682, 11.866], [6.256, 0.534, 10.27], [7.367, 4.232, 10.35], [0.003, 4.905, 6.006], [1.467, 10.311, 6.756], [2.9, 5.617, 5.8], [6.392, 8.9, 7.599], [5.436, 4.038, 5.884], [4.55, 4.094, 12.119], [4.64, 6.72, 12.147], [8.861, 1.672, 10.363], [0.161, 3.307, 5.853], [8.515, 2.015, 5.68], [6.422, 5.449, 10.782], [0.784, 1.046, 10.209], [0.316, 3.365, 11.134], [2.745, 2.56, 9.844], [9.372, 2.706, 11.509], [6.113, 1.591, 9.013], [7.073, 1.446, 6.11], [10.377, 5.223, 7.605], [4.625, 1.343, 8.308], [3.629, 8.592, 5.964], [8.635, 4.821, 9.545], [6.535, 8.962, 5.96], [9.963, 1.967, 6.382], [4.356, 5.309, 8.224], [2.746, 1.683, 16.212], [9.2, 5.596, 5.285], [4.862, 2.865, 13.104], [3.246, 0.008, 10.045], [4.369, 8.25, 12.607], [9.712, 9.899, 9.174], [1.372, 5.433, 5.332], [4.016, 4.548, 5.213], [2.956, 5.472, 7.425], [5.168, 4.098, 7.499], [2.117, 0.875, 7.829], [9.517, 8.79, 19.941], [3.246, 7.139, 5.392], [9.157, 5.873, 8.458], [9.452, 1.959, 12.958], [4.281, 7.394, 25.787], [4.028, 1.034, 21.625], [0.784, 10.208, 25.742], [6.072, 10.346, 21.673], [4.352, 9.077, 22.191], [0.783, 3.588, 24.252], [4.284, 8.84, 24.265], [0.796, 3.715, 22.178], [6.035, 5.003, 23.771], [2.419, 5.055, 21.645], [7.705, 3.902, 22.154], [3.944, 4.464, 16.782], [4.282, 3.587, 24.254], [7.701, 7.249, 18.442], [10.038, 7.868, 17.351], [6.035, 10.253, 23.781], [0.782, 4.954, 25.727], [7.78, 10.208, 25.742], [7.785, 4.955, 25.727], [2.533, 5.002, 23.771], [7.756, 9.128, 22.142], [6.128, 1.43, 20.286], [1.86, 0.662, 17.81], [7.78, 2.15, 25.783], [4.032, 2.138, 18.404], [7.78, 7.395, 25.786], [9.311, 1.001, 19.871], [6.032, 6.25, 25.357], [9.278, 1.322, 17.884], [4.281, 2.148, 25.785], [0.783, 8.842, 24.268], [2.471, 10.068, 21.58], [7.828, 2.468, 20.614], [2.533, 2.473, 23.97], [9.533, 7.727, 23.976], [7.783, 8.841, 24.266], [9.531, 10.254, 23.786], [6.006, 5.265, 21.627], [6.032, 7.727, 23.974], [2.532, 10.254, 23.783], [9.532, 6.248, 25.357], [9.531, 1.006, 25.366], [2.532, 6.25, 25.357], [0.815, 6.106, 21.214], [0.811, 2.362, 20.408], [0.783, 2.15, 25.782], [9.518, 10.18, 21.677], [6.032, 1.002, 25.364], [2.524, 3.516, 20.272], [9.68, 5.09, 21.631], [4.424, 3.828, 22.082], [2.94, 8.586, 20.192], [0.677, 0.996, 21.816], [0.448, 5.224, 14.956], [9.648, 3.559, 20.331], [9.532, 2.475, 23.972], [4.287, 10.206, 25.739], [2.079, 0.655, 19.773], [4.284, 4.954, 25.728], [6.159, 7.114, 21.061], [8.222, 5.72, 20.412], [0.742, 9.037, 22.167], [4.412, 2.54, 20.435], [9.533, 5.002, 23.77], [6.031, 2.474, 23.971], [7.781, 3.589, 24.253], [2.533, 7.728, 23.975], [8.55, 6.521, 14.86], [7.698, 4.893, 18.648], [2.532, 1.005, 25.365], [6.147, 4.031, 19.991], [0.783, 7.394, 25.786], [4.064, 8.415, 14.182], [6.376, 5.255, 17.289], [8.86, 8.497, 18.359], [5.414, 5.749, 14.76], [5.211, 6.347, 16.336], [5.959, 7.866, 16.297], [5.657, 9.33, 19.942], [1.155, 8.06, 15.038], [9.251, 5.103, 17.221], [3.794, 2.78, 14.334], [8.276, 1.218, 15.509], [0.145, 10.457, 17.319], [5.844, 2.381, 16.296], [4.671, 7.048, 18.614], [4.623, 7.84, 20.149], [3.99, 6.174, 21.185], [4.252, 2.769, 16.718], [6.347, 2.965, 13.776], [8.104, 9.99, 17.822], [2.137, 1.629, 14.265], [3.271, 6.885, 16.253], [0.647, 2.152, 14.845], [8.02, 2.884, 18.419], [7.931, 1.083, 22.009], [2.722, 8.411, 15.509], [8.604, 3.713, 14.79], [2.818, 9.549, 16.896], [2.086, 1.974, 12.403], [0.562, 2.267, 18.268], [9.353, 5.182, 15.457], [2.215, 10.418, 14.338], [7.924, 2.006, 14.037], [7.201, 0.68, 12.91]]}, "structure_after_r2SCAN": {"cell_angstrom": [10.5, 10.5, 31.0], "elements": "O Si Si O Si Si O O O O O O O O Si Si O Si O O Si O Si O O O O O O O O O Si Si Si Si O Si O O O O O O O O O Si Si Si O O Si O Si Si Si O O Si O Si O O O O O O O O Si O O O O Hf O Hf Hf O O Hf O O Hf O O O O O O O O O Hf O O O O Hf Hf O Hf Hf Hf O O Hf O Hf O O Hf Hf Hf O Hf O Hf Hf O Hf O O O O O O O O O O O O Hf O O Hf O O Hf Hf O O O O Tc O Mo O O O O O O O O O Mo O Mo O O Mo O O O O Mo O O O O Tc O Mo O", "tags": "001111010100100111101010100001111000001110011111100001000101111000001001212112212111211222221112121212211222212222211212111111122121111222211212111111111111111111111111111111111", "positions_angstrom": [[3.792, 8.636, 7.6], [7.759, 6.128, 5.867], [9.912, 0.996, 9.325], [5.562, 9.253, 12.173], [0.206, 8.612, 8.916], [3.032, 8.921, 10.305], [2.529, 9.743, 5.671], [4.068, 5.185, 9.822], [0.84, 8.974, 7.474], [9.761, 7.291, 9.013], [9.82, 1.981, 8.002], [0.315, 0.647, 5.982], [1.556, 8.429, 9.817], [5.934, 2.507, 5.577], [5.158, 8.145, 8.341], [5.969, 0.275, 11.837], [8.136, 3.681, 11.705], [3.172, 1.2, 8.999], [4.882, 1.393, 12.291], [5.305, 6.587, 7.959], [1.551, 2.265, 10.939], [7.894, 6.068, 7.478], [4.887, 5.325, 11.241], [7.062, 10.428, 5.531], [6.493, 3.037, 9.654], [6.581, 5.103, 5.419], [7.075, 1.338, 7.729], [5.059, 8.904, 5.294], [7.426, 7.683, 5.458], [4.518, 8.277, 9.831], [3.026, 8.634, 11.882], [6.256, 0.491, 10.237], [7.39, 4.205, 10.351], [0.003, 4.905, 6.006], [1.467, 10.311, 6.756], [2.9, 5.617, 5.8], [6.392, 8.9, 7.599], [5.436, 4.038, 5.884], [4.622, 4.01, 12.152], [4.642, 6.646, 12.106], [8.855, 1.664, 10.352], [0.161, 3.307, 5.853], [8.515, 2.015, 5.68], [6.437, 5.412, 10.771], [0.779, 1.028, 10.208], [0.323, 3.345, 11.13], [2.74, 2.537, 9.851], [9.384, 2.682, 11.507], [6.113, 1.576, 9.014], [7.073, 1.446, 6.11], [10.377, 5.223, 7.605], [4.625, 1.343, 8.308], [3.629, 8.592, 5.964], [8.645, 4.808, 9.535], [6.535, 8.962, 5.96], [9.963, 1.967, 6.382], [4.356, 5.309, 8.224], [2.711, 1.427, 16.212], [9.2, 5.596, 5.285], [4.89, 2.782, 13.167], [3.244, -0.01, 10.052], [4.409, 8.17, 12.587], [9.705, 9.896, 9.159], [1.372, 5.433, 5.332], [4.016, 4.548, 5.213], [2.956, 5.472, 7.425], [5.168, 4.098, 7.499], [2.117, 0.875, 7.829], [9.647, 8.169, 19.956], [3.246, 7.139, 5.392], [9.157, 5.873, 8.458], [9.485, 1.897, 12.928], [4.308, 6.655, 25.818], [4.062, 0.31, 21.705], [0.811, 9.469, 25.774], [6.114, 9.617, 21.708], [4.385, 8.339, 22.205], [0.81, 2.849, 24.284], [4.311, 8.101, 24.296], [0.806, 3.008, 22.207], [6.063, 4.264, 23.802], [2.436, 4.363, 21.689], [7.719, 3.176, 22.177], [4.01, 4.06, 17.036], [4.31, 2.848, 24.286], [7.892, 6.608, 18.458], [10.282, 7.249, 17.408], [6.062, 9.514, 23.812], [0.81, 4.214, 25.758], [7.808, 9.468, 25.773], [7.812, 4.216, 25.759], [2.561, 4.263, 23.803], [7.798, 8.404, 22.153], [6.138, 0.747, 20.345], [1.986, 0.232, 17.839], [7.808, 1.411, 25.814], [4.045, 1.538, 18.412], [7.808, 6.655, 25.817], [9.393, 0.35, 19.9], [6.059, 5.511, 25.388], [9.388, 0.715, 17.94], [4.308, 1.409, 25.817], [0.81, 8.102, 24.299], [2.496, 9.36, 21.609], [7.85, 1.761, 20.648], [2.561, 1.734, 24.001], [9.56, 6.988, 24.007], [7.81, 8.102, 24.297], [9.559, 9.514, 23.817], [6.017, 4.56, 21.665], [6.059, 6.988, 24.006], [2.56, 9.515, 23.814], [9.559, 5.509, 25.389], [9.558, 0.267, 25.398], [2.56, 5.51, 25.388], [0.833, 5.398, 21.258], [0.817, 1.701, 20.49], [0.81, 1.411, 25.813], [9.565, 9.468, 21.724], [6.06, 0.263, 25.395], [2.545, 2.831, 20.328], [9.687, 4.411, 21.684], [4.463, 3.106, 22.106], [2.971, 7.901, 20.198], [0.725, 0.279, 21.852], [0.585, 4.926, 15.187], [9.646, 2.905, 20.358], [9.559, 1.736, 24.003], [4.314, 9.467, 25.77], [2.174, 0.051, 19.804], [4.311, 4.214, 25.759], [6.152, 6.42, 21.103], [8.222, 5.07, 20.498], [0.78, 8.319, 22.192], [4.397, 1.803, 20.508], [9.561, 4.263, 23.801], [6.058, 1.735, 24.002], [7.809, 2.85, 24.284], [2.561, 6.989, 24.006], [8.708, 6.256, 15.283], [7.724, 4.224, 18.742], [2.56, 0.265, 25.396], [6.18, 3.37, 19.991], [0.81, 6.655, 25.818], [4.214, 8.204, 14.179], [6.552, 4.728, 17.272], [9.043, 7.855, 18.363], [5.328, 5.28, 14.884], [5.287, 5.856, 16.49], [6.01, 7.384, 16.397], [5.682, 8.636, 19.961], [1.344, 7.849, 14.994], [9.416, 4.485, 17.402], [3.805, 2.637, 14.367], [8.272, 0.936, 15.414], [0.318, 9.945, 17.294], [5.808, 1.982, 16.27], [4.724, 6.369, 18.615], [4.651, 7.152, 20.177], [4.0, 5.462, 21.183], [4.255, 2.367, 16.809], [6.393, 2.804, 13.824], [8.289, 9.337, 17.789], [2.168, 1.439, 14.255], [3.333, 6.505, 16.274], [0.622, 1.792, 14.834], [8.064, 2.223, 18.429], [7.976, 0.366, 22.022], [2.918, 8.05, 15.53], [8.682, 3.513, 14.823], [3.067, 9.262, 16.839], [2.096, 1.927, 12.402], [0.615, 1.727, 18.344], [9.494, 4.841, 15.69], [2.362, 10.254, 14.2], [7.966, 1.841, 14.017], [7.259, 0.581, 12.816]]}, "run_times": ["melt and quench of 2 cells with the learned potential PET-MAD, 64 runs (177 atoms): 2,484 to 8,202 s each on 4 vCPUs (AMD EPYC, Intel Xeon).", "r²SCAN relaxation, 128 runs (177 atoms): 149 to 1,150 s each on 16 vCPUs (AMD EPYC, Intel Xeon).", "HSE06 single point, 4 runs (177 atoms): 838 to 1,922 s each on 16 vCPUs (AMD EPYC, Intel Xeon)."]}